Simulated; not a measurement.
{"formula": "Y2CoRhAl4", "space_group": "Amm2", "property": "plasma frequency and Fermi velocity", "method": {"name": "r²SCAN", "program": "The DFT code and BoltzTraP2 26.3.1", "known_error": "In our tests on 28 metals, its plasma frequencies missed the measured ones by 13% in the median and were mostly too high, most of all in the magnets Fe and FeSn, at 1.7 and 2.6 times the measured."}, "notes": ["BoltzTraP2 interpolated the bands from 630 irreducible k-points. The sums over the Fermi surface are at 300 K, without spin–orbit coupling. The plasma frequency is Drude's, unscreened. All electrons are taken to have one mean free path λ, which isn't calculated. Correlations that make electrons heavier are left out.", "The remaining notes are on the crystal's structure and ground state.", "r²SCAN puts the magnetic metals Cr, Fe and Co too low in energy beside many of their compounds, so one that has been made can seem unstable, most of all where that element is among its competing phases."], "values": {"plasma_frequency_eV": 3.51, "rms_fermi_velocity_1e5_m_per_s": 3.65, "resistivity_times_mean_free_path_1e-16_ohm_m2": 15.8, "lowest_plasma_frequency_eV": 3.07, "highest_plasma_frequency_eV": 4.18, "resistivity_times_mean_free_path_along_best_axis_1e-16_ohm_m2": 11.8, "resistivity_times_mean_free_path_along_worst_axis_1e-16_ohm_m2": 19.2}, "structure": {"cell": {"a": 7.064, "b": 4.085, "c": 10.127}, "sites": [["Y", "2a", 0, 0, 0], ["Y", "2b", 0.5, 0, 0.1204], ["Co", "2a", 0, 0, 0.2739], ["Rh", "2b", 0.5, 0, 0.8442], ["Al", "4c", 0.186, 0, 0.7197], ["Al", "4c", 0.2966, 0, 0.3963]], "relaxed_in": "r²SCAN", "starting_structure": "a calculated one from the Open Quantum Materials Database"}, "ground_state": {"method": "r²SCAN", "program": "dft", "energy_above_hull_meV_per_atom": 33, "magnetic_order": "none"}, "notes_on_the_results": {"notes": ["The plasma frequency is 4.18 eV along b, 3.17 along a and 3.07 along c, with a root mean square of 3.51. On their own k-mesh, these sums have 0.65 states per eV and atom at the Fermi level.", "The resistivity times λ is 11.8 × 10⁻¹⁶ Ω m² along b, 18.8 along a and 19.2 along c, with a harmonic mean of 15.8."]}, "run_times": {"this_property": ["r²SCAN single point with band energies (8 atoms, 288 k-points, bands at 102 k-points): 22 s on 4 vCPUs (AMD EPYC).", "r²SCAN single point with band energies, 4 runs (8 atoms, 288 k-points): from 12 s (bands at 264 k-points) to 13 s (bands at 630 k-points) on 16 vCPUs (AMD EPYC), summing to 49 s.", "BoltzTraP2, band interpolation and Boltzmann transport, 3 runs (8 atoms, 5 bands): from 4 s (102 irreducible k-points) to 5 s (630 irreducible k-points) on 4 vCPUs (Intel Xeon), summing to 13 s.", "Together these used 15 vCPU-minutes."]}}